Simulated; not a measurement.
{"film": "amorphous InGaZnO₄ (cooled at 3 K/ps)", "defect": "an oxygen vacancy", "method": "Plane-wave PAW DFT in VASP 6.6.1, with the potentials In_d, Ga_d_GW, Zn, O and H, at 450 eV, in a periodic amorphous cell of about 72 metal atoms, made self-consistent at the one k-point (¼, ¼, ¼). Each run begins with a rough one in PBEsol, which in a charged cell gives a BRMIX warning, as it starts from neutral atoms. Every run is a single point at a structure that r²SCAN relaxed in our DFT code, in a cell that a learned potential had quenched. A defect's structure is a minimum from a search about one site. It needn't be the lowest there, nor its charge the stable one. The cell has one defect for about 100 O, and a uniform background cancels any charge. Its O are matched to the perfect film's by the least movement, which also names any vacant site, and a distance from the defect is from the nearest of that site and its H. The O K edge is the absorption of X-rays by one O's 1s electron, in the dipole approximation, as the mean of three polarisations. The cell is made self-consistent, without spin, with a whole 1s electron or half of one taken from that O and from the cell, in the meta-GGA r²SCAN or LAK. With that density held, the empty levels are found at four special k-points. A line's energy is its level, plus the cost in total energy of the whole hole in the same functional, plus one constant for each method, which puts crystalline ZnO's highest peak at 537.6 eV, the median of seven published spectra, which span 1.1 eV. Lines are Gaussians, 1 eV wide at half height, and there are no vibrations or excitations of a second electron. Everything is for 528 to 548 eV. The edge is where the cross-section first reaches 0.25 Mb, the mean energy is weighted by it, and a peak is a maximum that stands out by 3% of the highest. An initial-state shift is the depth of r²SCAN's 1s level with no hole, less the mean in the perfect cell. For that, the levels of the half of the atoms that lie furthest from the defect are aligned with the perfect cell's. The O is the hydroxyl's, or at a vacancy the one within 4 Å whose level the vacancy changes most, up or down. It's compared with the O at the same site of the perfect film. A film's spectrum would be the mean over all its O. In, Ga and Zn count as bonded to O within 2.65, 2.35 and 2.5 Å, and to H within 2.45, 2.2 and 2.25, and H to O within 1.3.", "film's_making": "The film is modelled by 8 cubic, periodic and stoichiometric cells of 168 atoms, with no surface and no hydrogen of their own. A learned potential cooled each from a melt, at 3 K/ps from 1,900 to 700 K, at no pressure. r²SCAN relaxed the cells to zero pressure, though a cube keeps a shear stress of about 1 GPa, and aged them: it put a vacancy (neutral, and +2) or a proton at each O, or a hydride beside each metal atom, relaxed, undid that and relaxed again, and kept any form that was over 0.04 eV lower with no O–O or metal–metal bond. A wider search can still find lower ones. A sputtered or ALD film isn't made so, and its structure may differ.", "known_errors": "At three sites in r²SCAN with a whole hole, a 3×3×3 mesh in place of the four k-points changed the cross-section by 1% on average, and moved the edge and peaks by at most 0.1 eV, though a faint peak can come or go. No larger cell was tried, and no second code has repeated a spectrum.", "lab_check": "Six measured peaks of crystalline β-Ga₂O₃, In₂O₃ and Mg(OH)₂ were compared with our nearest ones. On the scale that we had fixed beforehand, from the highest peaks of ZnO and MgO, r²SCAN's with a whole hole were 1.0 eV off on average, or 30% of the peaks' spacing, which misses our bar of 15%. That matched different peaks of MgO, so after seeing the spectra we set the scale here on ZnO alone. On it the miss is 0.5 eV (15%) with a whole hole in either functional, which is no fresh test. Half a hole does as well on the oxides, but gives no separate first peak in the hydroxide. The heights weren't checked, and we found no measured spectrum of a film like these or of a defect.", "series": "O K edges: oxygen vacancies in amorphous InGaZnO₄ (cooled at 3 K/ps)", "cell": {"name": "cell 3, site 72", "atoms_with_no_defect": "In24 Ga24 Zn24 O96", "side_Å": 12.85, "film's_density_g/cm³": 5.88}, "charge": "0", "metals_about_the_vacant_site_in_the_perfect_film": "InGaZn2", "atoms_within_4_Å_of_the_defect_or_described_below,_by_their_numbers_in_this_cell,_xyz_in_Å": "the vacant site: 0.00 0.00 0.00; Ga 43: 0.03 1.59 0.35; Zn 51: 0.88 0.34 -1.62; O 118: -2.08 -0.35 0.98; Zn 69: -2.05 -1.37 -0.57; In 15: 0.59 -1.09 2.21; O 107: 0.44 1.21 2.42; O 99: 2.32 -0.34 1.43; O 142: 2.28 -1.12 -1.31; O 97: -1.58 2.51 0.25; O 149: -0.85 -2.50 -1.52; O 136: 1.45 2.83 0.29; O 143: -0.11 -0.13 -3.26; O 77: -3.07 0.24 -1.58; Ga 31: 3.35 -1.13 0.18; In 3: -3.34 1.27 0.40; O 88: -1.19 -1.63 3.07; O 123: 1.67 2.11 -2.58; Zn 71: 2.55 1.40 2.35; In 17: -1.89 0.95 -3.14; O 125: 0.44 -3.50 1.44; Ga 46: -2.82 -0.57 2.69", "about_this_form": ["In r²SCAN this form's highest filled level lies 0.3 to 0.7 eV under the conduction edge. "], "O": "atom 118", "is": "the most changed O within 4 Å", "neighbours_(and_how_many_O_each_metal_has)": "Zn at 1.84 Å (4 O), Ga at 1.88 Å (5 O), In at 2.14 Å (6 O)", "from_the_defect_Å": 2.32, "in_the_perfect_film": "Ga at 1.86 Å (5 O), Zn at 1.88 Å (5 O), In at 2.10 Å (6 O), Zn at 2.15 Å (5 O)", "moved_from_there_Å": 0.67, "initial-state_shift_in_r²SCAN_eV": -0.56, "of_which_the_change_from_the_perfect_film_eV": 0.35, "absorption_in_the_perfect_film": {"cross-section_in_Mb_at_every_0.5_eV_from_528_eV": {"r²SCAN, whole hole": "0.00 0.00 0.00 0.00 0.01 0.02 0.06 0.13 0.21 0.28 0.35 0.50 0.76 0.90 0.75 0.62 0.62 0.63 0.59 0.60 0.70 0.78 0.81 0.79 0.79 0.87 0.97 0.96 0.85 0.70 0.58 0.54 0.49 0.42 0.37 0.35 0.36 0.35 0.32 0.30 0.30", "r²SCAN, half a hole": "0.00 0.00 0.00 0.01 0.02 0.05 0.11 0.18 0.23 0.27 0.34 0.51 0.74 0.80 0.72 0.65 0.64 0.63 0.63 0.66 0.68 0.75 0.87 0.89 0.85 0.90 1.02 1.16 1.18 0.98 0.82 0.75 0.66 0.56 0.50 0.50 0.47 0.43 0.39 0.38 0.36", "LAK, whole hole": "0.00 0.00 0.00 0.00 0.01 0.03 0.07 0.14 0.21 0.27 0.35 0.53 0.77 0.84 0.69 0.60 0.59 0.59 0.56 0.59 0.67 0.74 0.78 0.76 0.74 0.81 0.91 0.93 0.84 0.70 0.59 0.54 0.48 0.42 0.37 0.36 0.36 0.33 0.30 0.29 0.30"}, "peaks_in_eV_(and_Mb)": {"r²SCAN, whole hole": "534.4 (0.90), 539.1 (0.81), 541.2 (0.98)", "r²SCAN, half a hole": "534.4 (0.80), 539.3 (0.90), 541.8 (1.20)", "LAK, whole hole": "534.3 (0.85), 539.0 (0.78), 541.3 (0.94)"}, "edge_eV": {"r²SCAN, whole hole": 532.24, "r²SCAN, half a hole": 532.27, "LAK, whole hole": 532.31}, "mean_energy_eV": {"r²SCAN, whole hole": 539.42, "r²SCAN, half a hole": 539.82, "LAK, whole hole": 539.42}}, "absorption_with_the_defect": {"cross-section_in_Mb_at_every_0.5_eV_from_528_eV": {"r²SCAN, whole hole": "0.00 0.00 0.00 0.00 0.01 0.05 0.12 0.23 0.32 0.40 0.53 0.72 0.91 0.97 0.89 0.77 0.65 0.59 0.56 0.60 0.65 0.61 0.59 0.62 0.61 0.63 0.64 0.59 0.48 0.41 0.40 0.39 0.38 0.38 0.37 0.39 0.48 0.52 0.49 0.48 0.50", "r²SCAN, half a hole": "0.00 0.00 0.00 0.01 0.05 0.11 0.21 0.28 0.33 0.39 0.50 0.68 0.87 0.98 0.98 0.86 0.77 0.70 0.69 0.75 0.74 0.71 0.71 0.68 0.68 0.75 0.81 0.72 0.59 0.53 0.50 0.48 0.46 0.42 0.42 0.51 0.57 0.56 0.55 0.57 0.58", "LAK, whole hole": "0.00 0.00 0.00 0.00 0.02 0.06 0.14 0.25 0.32 0.40 0.53 0.72 0.89 0.93 0.85 0.72 0.60 0.57 0.55 0.60 0.64 0.58 0.56 0.59 0.58 0.60 0.61 0.57 0.47 0.40 0.39 0.38 0.37 0.37 0.37 0.41 0.48 0.50 0.47 0.46 0.49"}, "peaks_in_eV_(and_Mb)": {"r²SCAN, whole hole": "534.4 (0.97), 538.0 (0.65), 540.9 (0.64), 546.5 (0.52)", "r²SCAN, half a hole": "534.7 (1.00), 537.7 (0.76), 541.0 (0.81)", "LAK, whole hole": "534.4 (0.93), 537.9 (0.64), 540.9 (0.61), 546.3 (0.50)"}, "edge_eV": {"r²SCAN, whole hole": 531.58, "r²SCAN, half a hole": 531.25, "LAK, whole hole": 531.52}, "mean_energy_eV": {"r²SCAN, whole hole": 539.02, "r²SCAN, half a hole": 539.17, "LAK, whole hole": 539.01}}, "change_from_the_perfect_film_eV": {"edge": {"r²SCAN, whole hole": -0.67, "r²SCAN, half a hole": -1.02, "LAK, whole hole": -0.8}, "mean energy": {"r²SCAN, whole hole": -0.39, "r²SCAN, half a hole": -0.64, "LAK, whole hole": -0.4}}, "run_times": ["r²SCAN ground state, with core levels and field gradients, in VASP, 2 runs (167 to 168 atoms): 461 to 847 s each on 16 vCPUs (AMD EPYC).", "r²SCAN single point with a core hole, and its absorption at that density, in VASP, 2 runs (167 to 168 atoms): 1,922 to 3,059 s each on 16 vCPUs (AMD EPYC).", "r²SCAN single point with half a core hole, and its absorption at that density, in VASP, 2 runs (167 to 168 atoms): 2,084 to 2,279 s each on 16 vCPUs (AMD EPYC).", "LAK single point with a core hole, and its absorption at that density, in VASP, 2 runs (167 to 168 atoms): 1,529 to 2,197 s each on 16 vCPUs (AMD EPYC, Intel Xeon).", "LAK ground state, with core levels and field gradients, in VASP, 2 runs (167 to 168 atoms): 723 to 971 s each on 16 vCPUs (AMD EPYC)."]}